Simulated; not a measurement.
{"formula": "Sc2FeRuRh4B2", "space_group": "P4/mbm", "property": "relaxed structure and formation energy", "method": {"name": "r²SCAN", "program": "dft", "known_error": "On magnetic metals in our tests, it missed measured formation enthalpies by 0.08 eV per atom and volumes by 2% on average. Its competing phases and elements may have used any of our builds. Put on one zero, their energies agreed within 0.13 meV per atom in nine of ten, but about one magnetic run in fifty ended in another state."}, "notes": ["A learned potential took the relaxation's first steps, and DFT finished it. No distortion of lower symmetry was looked for, except any that an order of spins or orbitals brings, so the crystal may be unstable against one.", "The hull is built from a list of measured and predicted phases of these elements, in the same method. Most of those were relaxed by a learned potential and then loosely by DFT, which in a few left the potential's cell as it was.", "In our tests the cohesive energies of 22 transition metals missed by 0.4 eV per atom on average, and a compound carries its elements' errors in proportion.", "The states at the Fermi level are averaged over about 0.1 eV.", "Our list of phases has no other structure of this formula, so none was compared.", "The relaxed crystal is itself among the listed phases, one from the Materials Project.", "r²SCAN puts the magnetic metals Cr, Fe and Co too low in energy beside many of their compounds, so one that has been made can seem unstable, most of all where that element is among its competing phases. In our tests, the formation energies of CoSb, Co₂P, Zr₂Co, HfCo₂, FeGe, FeSi and Cr₃Si lay about 0.1 to 0.2 eV per atom above measured ones, but those of Pt's alloys with Cr or Fe (CrPt₃, FePt, FePt₃ and Fe₃Pt) lay about as far below.", "r²SCAN can give a metal moments that are too large, or that the real one lacks, and can choose the wrong order."], "values": {"formation_energy_eV_per_atom": -0.787, "energy_above_hull_meV_per_atom": 0, "cohesive_energy_eV_per_atom": 6.1, "band_gap_eV": 0.0, "states_at_fermi_level_per_eV_per_atom": 0.23, "unenhanced_sommerfeld_coefficient_mJ_per_K2_per_mol_of_atoms": 0.54, "density_g_per_cm3": 8.66, "volume_Å3_per_atom": 13.04, "magnetic_order": "ferromagnetic", "kind_of_order_is_decided_in_this_method": true, "net_moment_μB_per_formula_unit": 4.34, "dimensions_of_bonding": 3, "is_polar": false, "nearest_neighbours_Å": {"Rh–B": 2.19, "Ru–B": 2.21, "Fe–Rh": 2.59, "Sc–B": 2.67}, "neighbours": {"Sc": "3 B (1 at 2.67 and 2 at 2.80 Å), 2 Ru at 2.73 Å, 8 Rh (4 at 2.83 and 4 at 2.93 Å) and 2 Sc at 3.02 Å", "Fe": "8 Rh at 2.59 Å [cube]", "Ru": "4 B at 2.21 Å, 4 Sc at 2.73 Å, 4 Rh at 2.74 Å and 2 Ru at 3.02 Å", "Rh": "2 B at 2.19 Å (87° apart), 2 Fe at 2.59 Å, 1 Ru at 2.74 Å, 5 Rh (1 at 2.81, 2 at 2.97 and 2 at 3.02 Å) and 4 Sc (2 at 2.83 and 2 at 2.93 Å)", "B": "4 Rh at 2.19 Å, 2 Ru at 2.21 Å and 3 Sc (1 at 2.67 and 2 at 2.80 Å)"}, "shortest_distances_of_other_pairs_Å": {"Fe–Fe": 3.02, "Sc–Fe": 3.44}, "lowest_mixture_of_other_formulas": [{"formula": "Sc2FeRh5B2", "space_group": "P4/mbm", "share_of_atoms": 0.727, "formation_energy_eV_per_atom": -0.809, "structure_is_from": "the Materials Project"}, {"formula": "Sc2Ru5B4", "space_group": "Pbam", "share_of_atoms": 0.15, "formation_energy_eV_per_atom": -0.683, "structure_is_from": "the Materials Project"}, {"formula": "ScRh", "space_group": "Pm-3m", "share_of_atoms": 0.054, "formation_energy_eV_per_atom": -1.075, "structure_is_from": "the Materials Project"}, {"formula": "Fe3Rh", "space_group": "P4/mmm", "share_of_atoms": 0.036, "formation_energy_eV_per_atom": -0.165, "structure_is_from": "Alexandria"}, {"formula": "Ru", "share_of_atoms": 0.032}], "energy_above_that_mixture_meV_per_atom": -31}, "measured": ["Measured on Sc2FeRuRh4B2 (phase not stated): saturation moment per atom 0.31 μB (4 K, at 2 T)."], "structure": {"cell": {"a": 9.3, "c": 3.015}, "sites": [["Sc", "4g", 0.1734, 0.6734, 0], ["Fe", "2a", 0, 0, 0], ["Ru", "2c", 0, 0.5, 0.5], ["Rh", "8j", 0.0723, 0.2141, 0.5], ["B", "4g", 0.3768, 0.8768, 0]], "relaxed_in": "r²SCAN", "before_relaxation": {"source": "a calculated one from the Materials Project", "space_group": "P4/mbm", "cell": {"a": 9.369, "c": 3.033}, "sites": [["Sc", "4g", 0.1741, 0.6741, 0], ["Fe", "2a", 0, 0, 0], ["Ru", "2c", 0, 0.5, 0.5], ["Rh", "8j", 0.0714, 0.2148, 0.5], ["B", "4g", 0.3772, 0.8772, 0]]}}, "notes_on_the_results": {"notes": ["The formation energy is relative to hcp Sc (ferromagnetic in r²SCAN, unlike the real metal; the moments lower that metal by about 40 meV per Sc atom), ferromagnetic bcc Fe, hcp Ru, fcc Rh and α-rhombohedral B.", "Its electrons could fill whole bands, but these overlap the next by at least 1.40 eV."]}, "run_times": {"relaxation_and_ground_state": ["The learned potential PET-OMat, first guess at the structure, which DFT may not use (20 atoms): 9 s on 4 vCPUs (AMD EPYC).", "r²SCAN single point, 5 runs (20 atoms): from 19 s (32 k-points, spin-polarised) to 27 s (126 k-points, spin-polarised, light settings) on 4 vCPUs, summing to 2.0 min.", "r²SCAN single point, 11 runs (spin-polarised): from 9 s (20 atoms, 126 k-points, light settings) to 68 s (40 atoms, 192 k-points) on 16 vCPUs (AMD EPYC), summing to 5.9 min.", "r²SCAN relaxation, 2 runs (spin-polarised, 5 steps): 35 s (20 atoms, 144 k-points) and 1.8 min (40 atoms, 72 k-points) on 16 vCPUs.", "r²SCAN single point with band energies (20 atoms, 352 k-points, bands at 114 k-points, spin-polarised): 28 s on 16 vCPUs (AMD EPYC).", "Together these used 2.5 vCPU-hours."]}}